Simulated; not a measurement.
{"formula": "Ni3GeS", "space_group": "Pmc2_1", "property": "band gap", "method": {"name": "HSE06, without phonons or spin–orbit coupling", "program": "dft", "known_error": "In our tests HSE06 closed several narrow gaps, of up to 0.3 eV, and an optical one of 0.75 eV. A zero can also be false where the real crystal has a lower symmetry."}, "notes": ["The calculation keeps the crystal's symmetry, so it could miss a gap that needs orbitals or charges to order, or atoms to pair."], "structure": {"cell": {"a": 3.631, "b": 6.488, "c": 5.724}, "sites": [["Ni", "2a", 0, 0.0827, 0], ["Ni", "2a", 0, 0.3161, 0.415], ["Ni", "2b", 0.5, 0.2013, 0.6889], ["Ge", "2b", 0.5, 0.1466, 0.268], ["S", "2a", 0, 0.3688, 0.7887]], "relaxed_in": "r²SCAN", "starting_structure": "a calculated one from the Alexandria database"}, "values": {"band_gap_eV": 0.0}, "ground_state": {"method": "r²SCAN", "program": "dft", "energy_above_hull_meV_per_atom": 40, "band_gap_eV": 0.0, "magnetic_order": "none"}, "run_times": {"this_property": ["HSE06 single point with band energies (10 atoms, 128 k-points, bands at 8 k-points): 43 s on 16 vCPUs (AMD EPYC).", "HSE06 single point (10 atoms, 128 k-points): 31 s on 16 vCPUs (AMD EPYC).", "Together these used 20 vCPU-minutes."]}}